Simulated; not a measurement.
{"formula": "Ca2PtH4", "space_group": "Pmmn", "property": "spin–orbit splittings at the band edges", "method": {"name": "r²SCAN with spin–orbit coupling", "program": "dft", "known_error": "In our tests on 11 semiconductors with no atom heavier than tellurium, r²SCAN's split-off energies were typically 5% under the measured ones (in Carrier and Wei, arXiv:cond-mat/0403409), while its gaps are usually too narrow, and its spin splittings have had only one test against measurement (Sakano et al., arXiv:1205.3005)."}, "notes": ["The bands, and so the gap, were made self-consistent with spin–orbit coupling, with no atom moved.", "The crystal has an inversion, which with time reversal keeps every level twofold, so no band's spins are split.", "Coordinates of k are in the reciprocal axes of the conventional cell.", "The remaining notes are on the crystal's structure and ground state.", "The gap in r²SCAN is typically 20 to 30% too narrow, by our tests."], "structure": {"origin_choice": 2, "cell": {"a": 5.157, "b": 7.053, "c": 5.201}, "sites": [["Ca", "4e", 0.25, 0.5008, 0.2491], ["Pt", "2a", 0.25, 0.25, 0.7584], ["H", "4e", 0.25, 0.0174, 0.719], ["H", "4f", 0.4991, 0.25, 0.9919]], "relaxed_in": "r²SCAN", "starting_structure": "a calculated one from the Alexandria database"}, "values": {"r²SCAN_gap_without_the_coupling_eV": 1.16, "r²SCAN_gap_with_the_coupling_eV": 1.18, "valence_top_at": "near k = (0.5, 0.08, 0)", "conduction_bottom_at": "Γ", "valence_spin_splitting_meV": 0, "valence_spin_splitting_coefficient_α_eV_Å": 0, "conduction_spin_splitting_meV": 0, "conduction_spin_splitting_coefficient_α_eV_Å": 0}, "ground_state": {"method": "r²SCAN", "program": "dft", "energy_above_hull_meV_per_atom": 16, "magnetic_order": "none"}, "notes_on_the_results": {"notes": ["Without the coupling, neither edge is a threefold level that lies clear of the other bands, so no split-off energy is given."]}, "run_times": {"this_property": ["r²SCAN+SOC single point with band energies (14 atoms, 72 k-points, with a search for the band edges over many further k-points): 9 s on 16 vCPUs (AMD EPYC)."]}}